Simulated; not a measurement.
{"formula": "RbSnO(AsO4)", "space_group": "Pna2_1", "property": "spin–orbit splittings at the band edges", "method": {"name": "r²SCAN with spin–orbit coupling", "program": "dft", "known_error": "In our tests on 11 semiconductors with no atom heavier than tellurium, r²SCAN's split-off energies were typically 5% under the measured ones (in Carrier and Wei, arXiv:cond-mat/0403409), while its gaps are usually too narrow, and its spin splittings have had only one test against measurement (Sakano et al., arXiv:1205.3005)."}, "notes": ["The bands, and so the gap, were made self-consistent with spin–orbit coupling, with no atom moved.", "The remaining notes are on the crystal's structure and ground state.", "The gap in r²SCAN is typically 20 to 30% too narrow, by our tests."], "structure": {"cell": {"a": 13.639, "b": 6.812, "c": 10.98}, "sites": [["Rb", "4a", 0.1116, 0.1889, 0], ["Rb", "4a", 0.122, 0.7788, 0.2544], ["Sn", "4a", 0.1257, 0.4996, 0.5629], ["Sn", "4a", 0.2492, 0.7541, 0.8122], ["As", "4a", 0.0019, 0.6674, 0.8142], ["As", "4a", 0.1764, 0.0029, 0.5609], ["O", "4a", 0.0114, 0.4887, 0.4329], ["O", "4a", 0.0127, 0.5241, 0.6885], ["O", "4a", 0.0974, 0.1897, 0.2908], ["O", "4a", 0.0987, 0.8169, 0.8367], ["O", "4a", 0.103, 0.1964, 0.5895], ["O", "4a", 0.1034, 0.8079, 0.5325], ["O", "4a", 0.222, 0.4689, 0.4284], ["O", "4a", 0.2293, 0.5475, 0.6863], ["O", "4a", 0.2444, 0.467, 0.1768], ["O", "4a", 0.248, 0.5307, 0.9399]], "relaxed_in": "r²SCAN", "starting_structure": "a calculated one from the Materials Project"}, "values": {"r²SCAN_gap_without_the_coupling_eV": 3.09, "r²SCAN_gap_with_the_coupling_eV": 3.1, "valence_top_at": "Γ", "conduction_bottom_at": "Γ", "valence_spin_splitting_meV": 0, "valence_spin_splitting_coefficient_α_eV_Å": "under 0.05", "conduction_spin_splitting_meV": 0, "conduction_spin_splitting_coefficient_α_eV_Å": "under 0.05"}, "ground_state": {"method": "r²SCAN", "program": "dft", "energy_above_hull_meV_per_atom": 0, "magnetic_order": "none"}, "notes_on_the_results": {"notes": ["Without the coupling, neither edge is a threefold level that lies clear of the other bands, so no split-off energy is given.", "Spins at the valence edge: the band's two branches lie within 1 meV of each other. Near Γ they have no splitting that is linear in k, or one with a coefficient under 0.05 eV Å.", "Spins at the conduction edge: the band's two branches lie within 1 meV of each other. Near Γ they have no splitting that is linear in k, or one with a coefficient under 0.05 eV Å."]}, "run_times": {"this_property": ["r²SCAN+SOC single point with band energies (64 atoms, 12 k-points, with a search for the band edges over many further k-points): 19 min on 16 vCPUs (Intel Xeon)."]}}